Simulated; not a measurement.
{"formula": "Ta3VMn4", "space_group": "P4/mmm", "property": "orbital make-up of the electronic states", "method": {"name": "r²SCAN, with Löwdin's projections of the states", "program": "our DFT code", "known_error": "In our tests on 61 crystals, our DFT code and VASP agreed within 0.05 eV on a centre and 1 point on a share nine times in ten, but another choice of orbitals often changes a share by 10 to 60% of itself, and typically moves a centre by 0.1 eV, or by 0.3 for an early metal's d and 0.7 for a metal's p."}, "notes": ["Our DFT code projects the states on free atoms' orbitals, made orthogonal by Löwdin's method, and our own script averages over energy, so counts and shares are approximate.", "A shell's centre is the mean energy of the middle 80% of its filled states, over all its element's atoms, and its marks are the means around their 10% and 90% points. Its count includes its share of the bonds, so a formally empty shell has one too.", "Energies are from the Fermi level, and states are counted down to −12 eV, or −17 for Ta 5d and V 3d. A shell may have gaps between its marks, so its centre is a mean and needn't be a level. Weight in a distant band can pull a mark far out, and the centre too.", "Densities of states are of both spins, and are converged to about 5%, except beside narrow peaks and in dips. Those at the Fermi level are averaged over about 0.1 eV, so beside a steep edge they take in its tail.", "The rest of the states lies in shells that aren't named, such as most elements' outer s, or in no orbital, as between the atoms. Most metals' empty p shells aren't projected on, so their neighbours' counts and shares take in part of that weight.", "These states are calculated without spin–orbit coupling, which would split Ta 5d.", "The remaining notes are on the crystal's structure and ground state.", "r²SCAN can give a metal moments that are too large, or that the real one lacks, and can choose the wrong order."], "values": {"filled_shells": {"Ta 5d": {"electrons_per_atom": 4.0, "centre_eV": -2.91, "lower_mark_eV": -4.7, "upper_mark_eV": -1.1}, "V 3d": {"electrons_per_atom": 3.9, "centre_eV": -2.09, "lower_mark_eV": -3.8, "upper_mark_eV": -0.8}, "Mn 3d": {"electrons_per_atom": 5.9, "centre_eV": -2.28, "lower_mark_eV": -3.9, "upper_mark_eV": -1.0}}, "states_at_the_fermi_level_per_eV_per_atom": 0.39, "mean_states_per_eV_per_atom_in_ranges_from_the_fermi_level": {"−1.5 to 0 eV": 0.86, "−0.3 to 0 eV": 0.38, "0 to 0.3 eV": 0.54, "0 to 1.5 eV": 1.11}, "shares_at_the_fermi_level_percent": {"Mn 3d": 47, "Ta 5d": 26, "V 3d": 9, "the rest": 18}, "states_at_the_fermi_level_per_eV_per_atom_of_its_element": {"Ta 5d": 0.27, "V 3d": 0.28, "Mn 3d": 0.36}}, "structure": {"cell": {"a": 3.043, "c": 12.176}, "sites": [["Ta", "1a", 0, 0, 0], ["Ta", "2g", 0, 0, 0.249], ["V", "1b", 0, 0, 0.5], ["Mn", "2h", 0.5, 0.5, 0.1257], ["Mn", "2h", 0.5, 0.5, 0.3821]], "relaxed_in": "r²SCAN", "starting_structure": "a calculated one from the Alexandria database"}, "ground_state": {"method": "r²SCAN", "program": "our DFT code", "energy_above_hull_meV_per_atom": 53, "magnetic_order": "ferrimagnetic"}, "notes_on_the_results": {"notes": ["Within 1.5 eV of the Fermi level the density of states, per eV and atom and averaged over about 0.1 eV, is highest (1.81) at +1.05 eV. Within 1.5 eV of the Fermi level it is lowest (0.34) at −0.40 eV."]}, "run_times": {"this_property": ["Our DFT code, r²SCAN single point with density of states (8 atoms, 432 k-points, 2,904-point k-mesh for the density of states, spin-polarised): 37 s on 16 vCPUs (AMD EPYC)."]}}